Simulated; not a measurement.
{"formula": "Sn2TeSe6", "space_group": "C2/m", "property": "point defect", "of": {"defect": "interstitial Sn"}, "method": {"name": "r²SCAN+rVV10 supercell at one k-point, searched from several starting structures in PBEsol, corrected for its size, and set against HSE06's band edges", "program": "VASP 6.6.1, with our DFT code for the band edges and the permittivity, and pydefect 0.10.1 for the correction"}, "notes": ["Charges from +4 to 0 were calculated, in a supercell of 54 atoms whose images lie 11.6 Å apart. There, at one mean-value k-point, away from Γ, VASP relaxed 18 defect structures with PBEsol, and then, with r²SCAN+rVV10, the best at each charge that the defect held. A relaxation stops, often at its first step in the second functional, once it is predicted to gain under 4 meV more in the first or 8 meV in the second, and that gain is counted. One that runs out of steps may have up to 50 meV left. The size correction (after Kumagai and Oba) uses a static permittivity of 9 to 66 by axis.", "Only its likeliest places were calculated, so a lower one may have been missed. Only the nearest neighbours are listed, so longer bonds may be left out."], "caution": "Some of these results are doubtful; see the notes after them.", "structure": {"cell": {"a": 16.674, "b": 3.864, "c": 7.734, "beta": 103.06}, "sites": [["Sn", "4i", 0.3327, 0, 0.6649], ["Te", "2a", 0, 0, 0], ["Se", "4i", 0.1725, 0, 0.0898], ["Se", "4i", 0.166, 0, 0.5824], ["Se", "4i", 0.5002, 0, 0.7376]], "relaxed_in": "r²SCAN+rVV10", "starting_structure": "a calculated one from the Alexandria database"}, "values": {"host_band_gap_eV": 0.59, "stable_charges": null, "transition_levels": [{"charges": "+2/+1", "above_valence_band_eV": 0.57, "below_conduction_band_eV": 0.03, "kind": "shallow donor"}, {"charges": "+1/0", "above_valence_band_eV": 0.58, "below_conduction_band_eV": 0.01, "kind": "shallow donor"}], "formation_energy_with_fermi_level_at_valence_band_top_eV": {"+2": 0.29, "+1": 0.85, "0": 1.44}, "formation_energy_with_fermi_level_in_mid_gap_eV": 0.88, "growth_for_these_energies": {"favours_the_defect": "most", "chemical_potentials_from_elements_at_0_K_eV": {"Sn": -1.31}, "in_equilibrium_with": ["the phases into which the crystal would decompose, in its place", "solid SnSe₂ from the Materials Project", "solid TeSe₂ from the Materials Project", "solid Te₂Se from our own calculations"]}, "opposite_growth": {"chemical_potentials_from_elements_at_0_K_eV": {"Sn": -1.33}, "in_equilibrium_with": ["the phases into which the crystal would decompose, in its place", "elemental Se", "solid SnSe₂ from the Materials Project"], "adds_to_formation_energy_eV": 0.02}}, "ground_state": {"method": "r²SCAN+rVV10", "program": "our DFT code", "energy_above_hull_meV_per_atom": 8, "magnetic_order": "none"}, "notes_on_the_results": {"notes": ["Aligned by the mean electrostatic potential, HSE06's valence-band top lies 0.12 eV below r²SCAN+rVV10's, and its conduction-band bottom 0.16 eV above r²SCAN+rVV10's, whose gap is 0.31 eV with the supercell's settings. These values leave out spin–orbit coupling, which hardly changes the ground state's gap. Unless it is said below, a deep level stays put while those edges move, so its depth changes by that edge's shift.", "The level (+2/+1) is shallow: no deeper state of its electron was found by a search that began in PBEsol, and a hydrogen-like model with a calculated band mass of 0.36 free-electron masses binds it by roughly 0.026 eV. The level (+1/0) is shallow: no deeper state of its electron was found by a search that began in PBEsol, and a hydrogen-like model with a calculated band mass of 0.36 free-electron masses binds it by under 0.01 eV.", "At a charge of +2, it has 6 Se at 2.77 to 2.82 Å.", "These energies put the crystal 8 meV per atom above its competing phases of other formulas, which is within the functional's error, so it is taken as level with them, which narrows the chemical potentials' range or fixes them. From its element at 0 K, whatever else that would form, it costs 1.31 eV less.", "No run was made at a negative charge, since the search stops where PBEsol shows no level of the defect's own for more electrons, so such a state isn't ruled out. Not every starting structure settled in the search for a distortion that traps an electron at a charge of +4, so a lower state at a charge of +3 may have been missed.", "These further numbers aren't settled. A state at a charge of +4 isn't counted, since a carrier is too loosely held for this method to be trusted on its energy. If it is counted, then by r²SCAN+rVV10's own states, at +4, +2 and 0, (+4/+2) lies 0.11 eV above the valence-band top. A carrier in a wide orbital is counted from its band edge there, and moves with it from r²SCAN to HSE06. The energy of so spread a hole depends on the cell. At its one k-point, the perfect crystal's highest filled level lies 0.36 eV below the valence-band top.", "A separate search, for the crystal's doping limits, found this defect lower, with a formation energy at the valence-band top of 0.07 eV at a charge of +4. So which charges are stable isn't settled, nor is any level or energy that this undercuts.", "These numbers aren't settled, and are only for information. The charges that came out stable are +2, +1 and 0.", "The remaining notes are on the crystal's structure and ground state.", "In r²SCAN+rVV10, a gap as narrow as this crystal's is often half the real one, or less."], "on_the_method": {"known_error": "This sort of defect wasn't checked systematically, but donors' levels deeper than 0.1 eV were 0.4 eV from measured ones on average, and anion vacancies' 0.6 eV; formation energies were 0.5 eV off for Schottky and Frenkel pairs, nearly all in halides, and a like calculation of neutral oxygen vacancies was 0.8 eV off."}}, "run_times": {"this_property": ["Our DFT code, r²SCAN single point, 2 runs (9 atoms): 8 s (36 k-points) and 15 s (160 k-points) on 4 vCPUs (AMD EPYC).", "Our DFT code, r²SCAN single point with band energies (9 atoms, 96 k-points, bands at 170 k-points): 19 s on 16 vCPUs (AMD EPYC).", "Our DFT code, r²SCAN single point with band energies (9 atoms, 96 k-points, bands at 53 k-points): 19 s on 4 vCPUs (AMD EPYC).", "Our DFT code, HSE06 single point with band energies (9 atoms, 80 k-points, bands at 6 k-points): 4.0 min on 16 vCPUs (Intel Xeon).", "Our DFT code, r²SCAN single point with band energies (9 atoms, 96 k-points, bands at 4 k-points): 20 s on 4 vCPUs (Intel Xeon).", "Our DFT code, r²SCAN DFPT Γ-point phonons, permittivity and Born charges with their ground state (9 atoms, 96 k-points, 288-point k-mesh for the density and further k-points of its own for the field's response): 4.3 min on 16 vCPUs (Intel Xeon).", "pydefect, finite-size charge corrections, 15 runs: 2 to 4 s each on 4 vCPUs (AMD EPYC), summing to 38 s.", "Its runs, timed or not, include those on the perfect crystal, and any on an element, but not those behind its hull of competing phases."]}}